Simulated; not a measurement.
{"formula": "KRuBr6", "space_group": "F-43m", "property": "magnetic ground state among collinear orders", "method": {"name": "r²SCAN+rVV10", "program": "dft", "known_error": "On insulators without a U in our tests, it told rightly whether a magnet has a net moment or is an antiferromagnet in 124 of 135, missed measured ordered moments by 0.4 μB on average, and gave an order to 9 of 22 that really have none. Its competing phases and elements may have used any of our builds. Put on one zero, their energies agreed within 0.13 meV per atom in nine of ten, but about one magnetic run in fifty ended in another state."}, "notes": ["The moments are spins alone, and a site's is that within a sphere whose radius is about 0.4 of its atom's shortest bond. That holds only a third to three quarters of a 4d or 5d ion's spin.", "Without a U, the gap in r²SCAN+rVV10 of a compound with moments on an open d shell can be several times too narrow."], "caution": "Some of these results are doubtful; see the notes after them.", "structure": {"cell": {"a": 10.148}, "sites": [["K", "4a", 0, 0, 0], ["Ru", "4c", 0.25, 0.25, 0.25], ["Br", "24g", 0.007, 0.25, 0.25]], "relaxed_in": "r²SCAN+rVV10", "starting_structure": "a calculated one, made by putting other elements into a structure from the Materials Project or the Crystallography Open Database and relaxing it with the learned potential PET-OMat"}, "values": {"magnetic_order": "antiferromagnetic", "kind_of_order_is_decided_in_this_method": true, "net_moment_μB_per_formula_unit": 0.0, "site_moments_μB": {"Ru": [1.84, -1.84], "Br": [0.08, -0.08]}, "list_of_orders": [{"order": "the ground state's order (spins opposed in 2/3 of the Ru–Ru pairs at 7.18 Å)", "energy_meV_per_magnetic_atom": -34}, {"order": "spins opposed in half of the Ru–Ru pairs at 7.18 Å", "energy_meV_per_magnetic_atom": -26}, {"order": "parallel spins", "energy_meV_per_magnetic_atom": 0}, {"order": "no moments", "energy_meV_per_magnetic_atom": 687}]}, "ground_state": {"method": "r²SCAN+rVV10", "program": "dft", "energy_above_hull_meV_per_atom": 49}, "notes_on_the_results": {"notes": ["By their coarse meshes of k-points, the list's energies can be several meV off.", "Spins are opposed in 2/3 of the Ru–Ru pairs at 7.18 Å and in none at 10.15 Å. The spins form alternating (100) layers, 5.1 Å apart. With its spins parallel, the net moment is 3.00 μB per formula unit, which counts the spin outside the spheres too.", "This is the lowest state found from four collinear starts. The list's distances and energies, per Ru, are from rougher runs with fewer k-points, on the structure relaxed from parallel spins. With the full k-points, and relaxed only where that promised a gain, this state lies 30 meV per Ru below parallel spins. Relaxing this order promised next to no gain, so its structure is the one to which the parallel start relaxed.", "The ground state leaves out spin–orbit coupling, which is strong on Ru, and can change or remove the moments, and with them the order and any gap."]}}